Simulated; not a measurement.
{"title": "H* + H* → H₂(g), at neighbouring atoms of two dimers in one row (Si–H and Si–H) on H-covered Si(001)-2×1, with one Sn atom as the first atom's partner in its dimer", "sort": "recombinative desorption", "process": "epitaxy on Si from the vapour, or its doping, pretreatment or contamination", "equation": "H* + H* → H₂(g)", "surface": "H-covered Si(001)-2×1, with one Sn atom as the first atom's partner in its dimer: rows of dimers, eight to a cell. Each dangling bond bears H. The site is neighbouring atoms of two dimers in one row (Si and Si), which each bear H. In the equation, * marks a group on the surface.", "series": [{"series": "recombinative desorption, as a guest atom changes (reaction: H* + H* → H₂(g); crystal: Si; face: (001)-2×1; cover of the other sites: H; at neighbouring atoms of two dimers in one row (Si–H and Si–H))", "what_changes": "a guest atom", "here": "with one Sn atom as the first atom's partner in its dimer"}, {"series": "recombinative desorption, as the cover of the other sites changes (reaction: H* + H* → H₂(g); crystal: Si; face: (001)-2×1; a guest atom: with one Sn atom as the first atom's partner in its dimer; at neighbouring atoms of two dimers in one row (Si–H and Si–H))", "what_changes": "the cover of the other sites", "here": "H"}, {"series": "recombinative desorption, as the reaction changes (crystal: Si; face: (001)-2×1; cover of the other sites: H; site: neighbouring atoms of two dimers in one row; a guest atom: with one Sn atom as the first atom's partner in its dimer)", "what_changes": "the reaction", "here": "H* + H* → H₂(g), at neighbouring atoms of two dimers in one row (Si–H and Si–H)"}, {"series": "recombinative desorption, as the crystal changes (reaction: H* + H* → H₂(g); face: (001)-2×1; cover of the other sites: H; site: neighbouring atoms of two dimers in one row; a guest atom: with one Sn atom as the first atom's partner in its dimer)", "what_changes": "the crystal", "here": "Si, at neighbouring atoms of two dimers in one row (Si–H and Si–H)"}], "method": {"slab": "The slab has 7 atomic layers, and was built at the bulk's r²SCAN+rVV10 lattice constants. Its lowest two layers are held, as is the underside's ending of H. The top's reconstruction and cover were chosen, and weren't tested against others. For this record DFT relaxed all but the 64 held atoms of the slab's 160 (SnSi₁₁₁H₄₈), in a periodic cell of 15.37 by 15.37 Å at 90° (2.36 nm²) that is 25 Å high.", "dft": "Plane-wave PAW DFT in our DFT code, with a cutoff of 510 eV (around which the plane waves fade out), the single k-point (0.25, 0.25), Gaussian smearing of 0.02 eV and a dipole correction. Each gas is one molecule in a box, at the same cutoff. Structures were converged on r²SCAN+rVV10's own forces, to 0.03 eV/Å unless a doubt says otherwise, by our optimiser, in which a learned potential only chooses the next point. Each energy is then a single point with a search for lower electronic states, magnetic ones included. The values in HSE06-D3(BJ), rev-vdW-DF2 and RPBE are such single points on r²SCAN+rVV10's structures, and not those methods' own minima or saddles. RPBE has no dispersion term, so can put a state that dispersion binds, as it does a large adsorbed molecule, far too high. The values on a finer k-mesh are single points on the same structures. VASP 6.6.1 repeated r²SCAN+rVV10's single points, with its own PAW datasets and a cutoff of 600 eV.", "search": "Paths were searched with the potential PET-MAD (PET-MAD-S 1.6, learned from r²SCAN without spin), with D3(BJ) added. From 1 choice of reacting atoms it relaxed 95 poses with the bonds half made, tried to climb from 1 of them to saddles, and drove the bonds from 10 other starts, and found 11 paths, repeats included. One of the lowest paths was then tried in DFT. Each saddle has a negative curvature in DFT, and was followed down on both sides. A lower path, or another reaction altogether, may exist.", "zero_point_terms": "They are harmonic, from the vibrations of 11 atoms at and around the reacting bonds, with all the others held. Each is for r²SCAN+rVV10's own states, and needn't suit a method whose value is between others."}, "known_errors": ["This sort of step missed our check against measurements. Against 6 measured barriers to the desorption of H₂ from Si, Ge and diamond, and of HCl and HBr from Ge, with zero-point terms added and the lowest of our mechanisms for each, r²SCAN+rVV10 was off by 0.33 eV on average (15% of their mean size), and too high in 4. On the same structures the error was 0.34 eV (15%) in HSE06-D3(BJ), 0.43 eV (19%) in rev-vdW-DF2, 0.49 eV (21%) in RPBE. Of 8 differences over 0.3 eV between those cases, r²SCAN+rVV10 had the right sign in 8, and was off by 0.63 eV (39%) on average. Most of the references rest on desorption peaks with an assumed prefactor, and are uncertain by about 15%. The largest misses, on diamond, are each for one mechanism. ", "In 94 random steps of this kind, a second search with two to four times the tries found a path more than 0.1 eV lower, or one with no barrier, in 6, where barriers averaged 1.0 eV. Six slower ones hadn't ended, and neither search can find a mechanism that wasn't among its routes.", "On our structures, mostly of non-metals, VASP's single points repeated 133 of r²SCAN+rVV10's barriers to 0.008 eV on average (1% of their mean size), and 159 reaction energies to 0.012 eV (1%). A finer k-mesh moved such values by under 0.01 eV on average (under 1%), and by 0.17 eV at most.", "Energies are electronic ones, extrapolated to no smearing, with no zero-point, thermal or entropy terms and no spin–orbit coupling. They hold for this slab and coverage, and the slab's size wasn't varied for this case."], "reacting_bonds": {"site_and_mechanism": "the two groups join and leave", "bonds_to_form": ["H159–H160"], "bonds_to_break": ["Si11–H159", "Si15–H160"]}, "outcome": "One saddle was found on the path.", "values": [{"quantity": "barrier", "definition": "The energy of the saddle less that of the surface before the step.", "eV": {"r²SCAN+rVV10": 2.35, "HSE06-D3(BJ)": 2.33, "rev-vdW-DF2": 2.09, "RPBE": 2.14, "r²SCAN+rVV10 on a finer k-mesh": 2.35, "r²SCAN+rVV10 in VASP": 2.36}, "agreement": "The slab's 3 methods with dispersion span 0.26 eV, or 11% of r²SCAN+rVV10's value.", "zero_point_term_to_add_eV": {"r²SCAN+rVV10": -0.1}}, {"quantity": "reverse barrier", "definition": "The energy of the saddle less that of the path's end.", "eV": {"r²SCAN+rVV10": 0.07, "HSE06-D3(BJ)": 0.06, "rev-vdW-DF2": -0.08, "RPBE": 0.02, "r²SCAN+rVV10 on a finer k-mesh": 0.08, "r²SCAN+rVV10 in VASP": 0.07}, "agreement": "The slab's 3 methods with dispersion disagree on the sign, and span 0.15 eV.", "zero_point_term_to_add_eV": {"r²SCAN+rVV10": 0.02}}, {"quantity": "largest rise", "definition": "Each method's own largest rise from one state to a later one, between the reactants and the products, among the states that it calculated. In r²SCAN+rVV10 it's from the surface before the step to the saddle.", "eV": {"r²SCAN+rVV10": 2.35, "HSE06-D3(BJ)": 2.34, "rev-vdW-DF2": 2.24, "RPBE": 2.14, "r²SCAN+rVV10 on a finer k-mesh": 2.35, "r²SCAN+rVV10 in VASP": 2.36}, "agreement": "The slab's 3 methods with dispersion span 0.11 eV, or 5% of r²SCAN+rVV10's value.", "zero_point_term_to_add_eV": {"r²SCAN+rVV10": -0.1}}, {"quantity": "reaction energy", "definition": "The energy of the products apart less that of the surface before the step. It's negative where the step releases energy. The surface after is the lowest of 3 relaxed forms.", "eV": {"r²SCAN+rVV10": 2.32, "HSE06-D3(BJ)": 2.34, "rev-vdW-DF2": 2.24, "RPBE": 2.09, "r²SCAN+rVV10 on a finer k-mesh": 2.32, "r²SCAN+rVV10 in VASP": 2.33}, "agreement": "The slab's 3 methods with dispersion agree on the sign, and span 0.10 eV, or 4% of r²SCAN+rVV10's value. RPBE, without dispersion, has the same sign as r²SCAN+rVV10.", "zero_point_term_to_add_eV": {"r²SCAN+rVV10": -0.16}}, {"quantity": "reaction energy before anything leaves", "definition": "The energy of the path's end less that of the surface before the step.", "eV": {"r²SCAN+rVV10": 2.27, "HSE06-D3(BJ)": 2.26, "rev-vdW-DF2": 2.17, "RPBE": 2.11, "r²SCAN+rVV10 on a finer k-mesh": 2.27, "r²SCAN+rVV10 in VASP": 2.29}, "agreement": "The slab's 3 methods with dispersion agree on the sign, and span 0.10 eV, or 4% of r²SCAN+rVV10's value. RPBE, without dispersion, has the same sign as r²SCAN+rVV10.", "zero_point_term_to_add_eV": {"r²SCAN+rVV10": -0.12}}, {"quantity": "desorption energy of what leaves", "definition": "The energy of the products apart less that of the path's end. It includes the surface's relaxation afterwards, and no barrier to it was searched for.", "eV": {"r²SCAN+rVV10": 0.04, "HSE06-D3(BJ)": 0.08, "rev-vdW-DF2": 0.08, "RPBE": -0.02, "r²SCAN+rVV10 on a finer k-mesh": 0.04, "r²SCAN+rVV10 in VASP": 0.05}, "agreement": "The slab's 3 methods with dispersion agree on the sign, and span 0.04 eV.", "zero_point_term_to_add_eV": {"r²SCAN+rVV10": -0.04}}], "rate_constants": {"about": "log₁₀ of rates in s⁻¹ over one saddle at one site, by harmonic transition-state theory. Each takes its method's energies, and r²SCAN+rVV10's quantum vibrations of the atoms that the zero-point terms cover, with those under 50 cm⁻¹ raised to that. The spread is that of the methods with dispersion. It isn't the whole error, since tunnelling, other paths, anharmonic motion and the other atoms' entropy are left out. None is given where a barrier is too low for the theory, or from a molecule that the method binds by under 3kT. They haven't been checked against measurements, and aren't rates of growth or etching.", "tables": [{"of": "From the surface before the step over the saddle.", "rates": [{"celsius": 400, "log10_per_second": {"r²SCAN+rVV10": -3.2, "HSE06-D3(BJ)": -3.0, "rev-vdW-DF2": -1.3, "RPBE": -1.6}, "spread_in_decades": 1.9}, {"celsius": 600, "log10_per_second": {"r²SCAN+rVV10": 0.8, "HSE06-D3(BJ)": 0.9, "rev-vdW-DF2": 2.3, "RPBE": 2.0}, "spread_in_decades": 1.5}, {"celsius": 800, "log10_per_second": {"r²SCAN+rVV10": 3.3, "HSE06-D3(BJ)": 3.4, "rev-vdW-DF2": 4.5, "RPBE": 4.3}, "spread_in_decades": 1.2}, {"celsius": 1000, "log10_per_second": {"r²SCAN+rVV10": 5.0, "HSE06-D3(BJ)": 5.1, "rev-vdW-DF2": 6.1, "RPBE": 5.9}, "spread_in_decades": 1.1}]}]}, "states": {"about": "All of these are r²SCAN+rVV10's, unless a key names another method. An atom's number is its place in the cell, and a bonded neighbour is any atom within about 1.3 times the sum of the covalent radii, which at a saddle can be a mere contact. Energies count from the surface before the step, with any arriving gas far away. An imaginary wavenumber is from DFT's curvature along a direction that the optimiser's model gave, so its size is a lower limit. Stiff vibrations are the harmonic ones above 1300 cm⁻¹, of the atoms around the reacting bonds alone. Bader's charges are left out where their basins were doubtful, and on a slab with covalent bonds between like atoms, where their signs can mislead. Löwdin's are on another scale, and are too positive by the electrons that their orbitals miss, as their mean shows. Atoms' moments are Hirshfeld's. A slab's gap and edges are those of the whole thin slab at its k-points, surface states and underside included, so they aren't the material's own. Those points omit Γ, so they can overstate even the slab's gap, and serve only to compare states. Where a molecule has no bound empty level, its LUMO is a state of its box. The dipole is the whole cell's, and is positive where its positive end is on top.", "in_order": [{"state": "the surface before the step", "is": "a minimum", "energy_eV": 0.0, "lengths_Å": {"H159–H160": 3.88, "Si11–H159": 1.49, "Si15–H160": 1.49}, "stiff_vibrations_per_cm": [1868, 2153, 2159, 2161], "bonded_neighbours_Å": {"Si11": "H159 1.49, Si27 2.35, Si23 2.35, Sn12 2.63", "Si15": "H160 1.49, Si31 2.35, Si27 2.36, Si16 2.41", "H159": "Si11 1.49", "H160": "Si15 1.49"}, "loewdin_charges_e": {"Si11": 0.11, "Si15": 0.15, "H159": -0.04, "H160": -0.04, "mean of all atoms": 0.04}, "gap_eV": {"r²SCAN+rVV10": 1.99, "HSE06-D3(BJ)": 2.44}, "band_edges_from_the_vacuum_eV": {"r²SCAN+rVV10": {"highest_filled": -5.36, "lowest_empty": -3.37}, "HSE06-D3(BJ)": {"highest_filled": -5.61, "lowest_empty": -3.17}}, "dipole_e_Å": 0.21}, {"state": "the path's start", "is": "a minimum", "energy_eV": 0.0, "lengths_Å": {"H159–H160": 3.87, "Si11–H159": 1.49, "Si15–H160": 1.49}}, {"state": "the saddle", "is": "a saddle", "energy_eV": 2.35, "lengths_Å": {"H159–H160": 0.81, "Si11–H159": 2.26, "Si15–H160": 2.26}, "angles_deg": {"Si11–H159–H160": 130, "Si15–H160–H159": 131}, "imaginary_wavenumber_per_cm": 335, "stiff_vibrations_per_cm": [1864, 2158, 3070], "bonded_neighbours_Å": {"Si11": "Si27 2.33, Si23 2.36, Sn12 2.63", "Si15": "Si27 2.33, Si31 2.35, Si16 2.40", "H159": "H160 0.81", "H160": "H159 0.81"}, "loewdin_charges_e": {"Si11": -0.05, "Si15": 0.05, "H159": 0.02, "H160": 0.01, "mean of all atoms": 0.04}, "moments_muB": {"cell": 0.0, "Si11": 0.27, "Si15": -0.26}, "gap_eV": {"r²SCAN+rVV10": 1.2, "HSE06-D3(BJ)": 1.5}, "dipole_e_Å": 0.18}, {"state": "the path's end", "is": "a minimum", "energy_eV": 2.27, "lengths_Å": {"H159–H160": 0.75, "Si11–H159": 3.07, "Si15–H160": 3.16}, "stiff_vibrations_per_cm": [1868, 2156, 4330], "bonded_neighbours_Å": {"Si11": "Si27 2.34, Si23 2.34, Sn12 2.63", "Si15": "Si31 2.34, Si27 2.34, Si16 2.40", "H159": "H160 0.75", "H160": "H159 0.75"}, "loewdin_charges_e": {"Si11": -0.02, "Si15": 0.02, "H159": 0.03, "H160": 0.03, "mean of all atoms": 0.04}, "moments_muB": {"cell": 0.0, "Si11": 0.55, "Si15": -0.54}, "gap_eV": {"r²SCAN+rVV10": 1.23, "HSE06-D3(BJ)": 1.53}, "dipole_e_Å": 0.19}, {"state": "the surface after the step", "is": "a minimum", "stiff_vibrations_per_cm": [1868, 2158], "bonded_neighbours_Å": {"Si11": "Si27 2.34, Si23 2.34, Sn12 2.63", "Si15": "Si31 2.34, Si27 2.34, Si16 2.40"}, "loewdin_charges_e": {"Si11": -0.02, "Si15": 0.03, "mean of all atoms": 0.04}, "moments_muB": {"cell": 0.0, "Si11": 0.58, "Si15": -0.57}, "gap_eV": {"r²SCAN+rVV10": 1.21, "HSE06-D3(BJ)": 1.51}, "band_edges_from_the_vacuum_eV": {"r²SCAN+rVV10": {"highest_filled": -5.14, "lowest_empty": -3.93}, "HSE06-D3(BJ)": {"highest_filled": -5.31, "lowest_empty": -3.8}}, "dipole_e_Å": 0.19}, {"state": "the leaving gas", "is": "a molecule of H₂", "lengths_Å": {"H159–H160": 0.74}, "stiff_vibrations_per_cm": [4430], "bonded_neighbours_Å": {"H159": "H160 0.74", "H160": "H159 0.74"}, "loewdin_charges_e": {"H159": 0.04, "H160": 0.04, "mean of all atoms": 0.04}, "homo_lumo_gap_eV": {"r²SCAN+rVV10": 10.91, "HSE06-D3(BJ)": 11.48}}]}, "structures": {"about": "Positions in Å of the reacting groups and the atoms that hold them, with the vacuum along +z. The slab is periodic in its plane, so two bonded atoms may be printed a cell apart. The minima and saddles are r²SCAN+rVV10's.", "the path's start": "Si11 8.22 7.69 15.05; Sn12 10.84 7.69 15.24; Si15 8.40 11.54 14.99; Si16 10.81 11.59 14.99; Si23 7.78 5.76 13.78; Si27 7.78 9.61 13.77; Si31 7.79 13.46 13.76; H159 7.53 7.69 16.37; H160 7.87 11.55 16.38", "the saddle": "Si11 8.21 7.74 15.06; Sn12 10.83 7.70 15.23; Si15 8.43 11.48 14.89; Si16 10.83 11.58 14.97; Si23 7.77 5.78 13.81; Si27 7.76 9.58 13.71; Si31 7.78 13.45 13.79; H159 7.90 9.31 16.67; H160 7.97 10.11 16.63", "the path's end": "Si11 8.23 7.67 15.02; Sn12 10.85 7.68 15.24; Si15 8.42 11.55 14.92; Si16 10.82 11.59 14.98; Si23 7.77 5.75 13.77; Si27 7.75 9.61 13.80; Si31 7.79 13.47 13.75; H159 7.98 9.24 17.64; H160 8.04 9.99 17.65"}, "run_times": ["relaxations with the learned potential PET-MAD and D3(BJ) (160 atoms): 33 s on 8 vCPUs (AMD EPYC).", "search for the step's paths with the learned potential PET-MAD and D3(BJ) (160 atoms): 1,090 s on 16 vCPUs (AMD EPYC).", "r²SCAN+rVV10 relaxation in our DFT code, with the learned potential PET-MAD choosing the steps, 5 runs (158 to 160 atoms): 60 to 334 s each on 16 vCPUs (AMD EPYC, Intel Xeon).", "r²SCAN+rVV10 single point in our DFT code, with a search for lower electronic states, 9 runs (158 to 160 atoms): 128 to 481 s each on 16 vCPUs (AMD EPYC).", "r²SCAN+rVV10 search for saddles and their ends in our DFT code, with the learned potential PET-MAD choosing the steps (160 atoms): 1,796 s on 16 vCPUs (Intel Xeon).", "r²SCAN+rVV10 relaxation of a molecule in our DFT code, with the learned potential PET-MAD choosing the steps (2 atoms): 14 s on 8 vCPUs (Intel Xeon).", "r²SCAN+rVV10 single point of a molecule in our DFT code, with a search for lower electronic states, 2 runs (2 atoms): 27 to 32 s each on 8 vCPUs (AMD EPYC).", "rev-vdW-DF2 single point of a molecule in our DFT code, with a search for lower electronic states (2 atoms): 17 s on 8 vCPUs (AMD EPYC).", "RPBE single point of a molecule in our DFT code, with a search for lower electronic states (2 atoms): 10 s on 8 vCPUs (AMD EPYC).", "HSE06-D3(BJ) single point of a molecule in our DFT code, with a search for lower electronic states (2 atoms): 16 s on 8 vCPUs (AMD EPYC).", "rev-vdW-DF2 single point in our DFT code, with a search for lower electronic states (160 atoms): 114 s on 16 vCPUs (AMD EPYC).", "RPBE single point in our DFT code, with a search for lower electronic states (160 atoms): 82 s on 16 vCPUs (AMD EPYC).", "HSE06-D3(BJ) single point in our DFT code, with a search for lower electronic states (160 atoms): 21 s on one H200.", "r²SCAN+rVV10 single point in our DFT code, with a search for lower electronic states (160 atoms): 330 s on 32 vCPUs (AMD EPYC).", "rev-vdW-DF2 single points on 3 structures in our DFT code, with a search for lower electronic states (160 atoms): 361 s on 16 vCPUs (AMD EPYC).", "RPBE single points on 3 structures in our DFT code, with a search for lower electronic states (160 atoms): 557 s on 16 vCPUs (AMD EPYC).", "HSE06-D3(BJ) single points on 3 structures in our DFT code, with a search for lower electronic states (160 atoms): 67 s on one H200.", "r²SCAN+rVV10 single points on 3 structures in our DFT code, with a search for lower electronic states (160 atoms): 2,199 s on 60 vCPUs (Intel Xeon).", "r²SCAN+rVV10 force constants by finite differences in our DFT code, 4 runs (158 to 160 atoms): 984 to 4,471 s each on 16 vCPUs (AMD EPYC, Intel Xeon).", "r²SCAN+rVV10 force constants by finite differences in our DFT code (2 atoms): 40 s on 8 vCPUs (AMD EPYC)."]}